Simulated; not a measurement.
{"formula": "Mg2SnSe4", "space_group": "Pnma", "property": "infrared spectrum", "method": {"name": "r²SCAN+rVV10, from the harmonic vibrations at Γ and the Born charges, with the response to a field in r²SCAN", "program": "dft", "known_error": "In our tests of r²SCAN on 200 measured infrared and Raman lines of 41 crystals, half of the frequencies were within 1.6% and nine in ten within 7%, soft ones worst, but no intensity was compared with a measurement."}, "notes": ["By symmetry, the optical modes are 11Ag + 7B1g + 11B2g + 7B3g, seen in Raman spectra alone; 13B1u + 9B2u + 13B3u, seen in infrared spectra alone; and 10Au, seen in neither.", "Only a few kinds of bond are examined in naming a mode's motion, so it may also stretch others.", "The lines are at their harmonic, transverse frequencies. Stability away from Γ wasn't calculated. Intensities are areas, averaged over directions and for a mole of the formula as it's written. A relative one has the largest as 100, and is null where symmetry forbids the line. Brackets give the direction of the field that is absorbed. Only the main shares of the kinetic energy are given.", "The values leave out spin–orbit coupling.", "The remaining notes are on the crystal's structure and ground state.", "The gap in r²SCAN+rVV10 is typically 20 to 30% too narrow, by our tests.", "With spin–orbit coupling a gap in r²SCAN+rVV10 is usually too narrow, so it needn't be nearer the real one than the gap without."], "caution": "Some of these results are doubtful; see the notes after them.", "structure": {"cell": {"a": 13.61, "b": 7.88, "c": 6.517}, "sites": [["Mg", "4a", 0, 0, 0], ["Mg", "4c", 0.2314, 0.25, 0.5006], ["Sn", "4c", 0.4116, 0.25, 0.92], ["Se", "4c", 0.0782, 0.25, 0.7562], ["Se", "4c", 0.4076, 0.25, 0.3032], ["Se", "8d", 0.1694, 0.5018, 0.239]], "relaxed_in": "r²SCAN+rVV10", "starting_structure": "a calculated one from the Materials Project"}, "values": {"infrared_active_lines": 35, "strongest_line_cm-1": 233, "its_intensity_km_per_mol": 358, "total_intensity_km_per_mol": 2223, "highest_polar_longitudinal_frequency_cm-1": 321, "lines": [{"frequency_cm-1": 39, "symmetry": "Au", "relative_intensity": null, "raman_active": false, "kinetic_energy": "Se 64%, Sn 28%"}, {"frequency_cm-1": 45, "symmetry": "B3u (∥ a)", "relative_intensity": 0, "raman_active": false, "kinetic_energy": "Se 61%, Sn 30%"}, {"frequency_cm-1": 52, "symmetry": "B3g", "relative_intensity": null, "raman_active": true, "kinetic_energy": "Se 57%, Sn 31%"}, {"frequency_cm-1": 57, "symmetry": "Ag", "relative_intensity": null, "raman_active": true, "kinetic_energy": "Se 62%, Sn 31%"}, {"frequency_cm-1": 60, "symmetry": "B1g", "relative_intensity": null, "raman_active": true, "kinetic_energy": "Sn 51%, Se 48%"}, {"frequency_cm-1": 61, "symmetry": "B2u (∥ b)", "relative_intensity": 1, "raman_active": false, "kinetic_energy": "Se 72%, Mg 16%"}, {"frequency_cm-1": 62, "symmetry": "Au", "relative_intensity": null, "raman_active": false, "kinetic_energy": "Se 72%, Mg 15%"}, {"frequency_cm-1": 63, "symmetry": "B2g", "relative_intensity": null, "raman_active": true, "kinetic_energy": "Sn 56%, Se 42%"}, {"frequency_cm-1": 66, "symmetry": "Ag", "relative_intensity": null, "raman_active": true, "kinetic_energy": "Se 51%, Sn 45%"}, {"frequency_cm-1": 68, "symmetry": "Au", "relative_intensity": null, "raman_active": false, "kinetic_energy": "Se 70%, Mg 17%"}, {"frequency_cm-1": 69, "symmetry": "B1u (∥ c)", "relative_intensity": 0, "raman_active": false, "kinetic_energy": "Sn 58%, Se 41%"}, {"frequency_cm-1": 77, "symmetry": "B3g", "relative_intensity": null, "raman_active": true, "kinetic_energy": "Se 78%, Sn 19%"}, {"frequency_cm-1": 79, "symmetry": "B2g", "relative_intensity": null, "raman_active": true, "kinetic_energy": "Se 60%, Sn 37%"}, {"frequency_cm-1": 85, "symmetry": "B1u (∥ c)", "relative_intensity": 0, "raman_active": false, "kinetic_energy": "Se 82%, Mg 18%"}, {"frequency_cm-1": 86, "symmetry": "B2u (∥ b)", "relative_intensity": 0, "raman_active": false, "kinetic_energy": "Se 73%, Mg 18%"}, {"frequency_cm-1": 88, "symmetry": "B3u (∥ a)", "relative_intensity": 0, "raman_active": false, "kinetic_energy": "Se 51%, Sn 36%"}, {"frequency_cm-1": 89, "symmetry": "B1g", "relative_intensity": null, "raman_active": true, "kinetic_energy": "Se 97%"}, {"frequency_cm-1": 90, "symmetry": "B2u (∥ b)", "relative_intensity": 2, "raman_active": false, "kinetic_energy": "Se 61%, Mg 29%"}, {"frequency_cm-1": 95, "symmetry": "B1u (∥ c)", "relative_intensity": 0, "raman_active": false, "kinetic_energy": "Se 79%, Mg 19%"}, {"frequency_cm-1": 102, "symmetry": "Ag", "relative_intensity": null, "raman_active": true, "kinetic_energy": "Se 93%"}, {"frequency_cm-1": 104, "symmetry": "Ag", "relative_intensity": null, "raman_active": true, "kinetic_energy": "Se 72%, Sn 17%"}, {"frequency_cm-1": 105, "symmetry": "B3g", "relative_intensity": null, "raman_active": true, "kinetic_energy": "Se 81%"}, {"frequency_cm-1": 105, "symmetry": "Au", "relative_intensity": null, "raman_active": false, "kinetic_energy": "Se 76%, Mg 19%"}, {"frequency_cm-1": 107, "symmetry": "B1g", "relative_intensity": null, "raman_active": true, "kinetic_energy": "Se 93%"}, {"frequency_cm-1": 108, "symmetry": "Au", "relative_intensity": null, "raman_active": false, "kinetic_energy": "Se 90%"}, {"frequency_cm-1": 108, "symmetry": "B2u (∥ b)", "relative_intensity": 4, "raman_active": false, "kinetic_energy": "Se 83%"}, {"frequency_cm-1": 109, "symmetry": "B2g", "relative_intensity": null, "raman_active": true, "kinetic_energy": "Se 92%"}, {"frequency_cm-1": 109, "symmetry": "B3u (∥ a)", "relative_intensity": 0, "raman_active": false, "kinetic_energy": "Se 66%, Mg 21%"}, {"frequency_cm-1": 110, "symmetry": "B3g", "relative_intensity": null, "raman_active": true, "kinetic_energy": "Se 89%"}, {"frequency_cm-1": 111, "symmetry": "B2g", "relative_intensity": null, "raman_active": true, "kinetic_energy": "Se 95%"}, {"frequency_cm-1": 112, "symmetry": "B1u (∥ c)", "relative_intensity": 1, "raman_active": false, "kinetic_energy": "Se 58%, Mg 27%, Sn 16%"}, {"frequency_cm-1": 120, "symmetry": "B1g", "relative_intensity": null, "raman_active": true, "kinetic_energy": "Se 96%"}, {"frequency_cm-1": 120, "symmetry": "Ag", "relative_intensity": null, "raman_active": true, "kinetic_energy": "Se 77%, Mg 17%"}, {"frequency_cm-1": 121, "symmetry": "B2g", "relative_intensity": null, "raman_active": true, "kinetic_energy": "Se 88%"}, {"frequency_cm-1": 126, "symmetry": "B3u (∥ a)", "relative_intensity": 0, "raman_active": false, "kinetic_energy": "Se 85%"}, {"frequency_cm-1": 135, "symmetry": "B3u (∥ a)", "relative_intensity": 11, "raman_active": false, "kinetic_energy": "Se 86%"}, {"frequency_cm-1": 136, "symmetry": "B1u (∥ c)", "relative_intensity": 0, "raman_active": false, "kinetic_energy": "Se 82%"}, {"frequency_cm-1": 141, "symmetry": "B1g", "relative_intensity": null, "raman_active": true, "kinetic_energy": "Se 95%"}, {"frequency_cm-1": 146, "symmetry": "B3g", "relative_intensity": null, "raman_active": true, "kinetic_energy": "Se 97%"}, {"frequency_cm-1": 152, "symmetry": "Ag", "relative_intensity": null, "raman_active": true, "kinetic_energy": "Se 82%"}, {"frequency_cm-1": 161, "symmetry": "B2g", "relative_intensity": null, "raman_active": true, "kinetic_energy": "Se 83%"}, {"frequency_cm-1": 170, "symmetry": "B2u (∥ b)", "relative_intensity": 45, "raman_active": false, "kinetic_energy": "Mg 72%, Se 27%", "motion": "stretches Mg–Se"}, {"frequency_cm-1": 171, "symmetry": "B3g", "relative_intensity": null, "raman_active": true, "kinetic_energy": "Mg 61%, Se 38%", "motion": "stretches Mg–Se"}, {"frequency_cm-1": 172, "symmetry": "Au", "relative_intensity": null, "raman_active": false, "kinetic_energy": "Mg 72%, Se 26%", "motion": "stretches Mg–Se"}, {"frequency_cm-1": 182, "symmetry": "B2u (∥ b)", "relative_intensity": 6, "raman_active": false, "kinetic_energy": "Mg 67%, Se 30%", "motion": "stretches Mg–Se"}, {"frequency_cm-1": 184, "symmetry": "B1g", "relative_intensity": null, "raman_active": true, "kinetic_energy": "Mg 77%, Se 22%", "motion": "stretches Mg–Se"}, {"frequency_cm-1": 185, "symmetry": "B3u (∥ a)", "relative_intensity": 22, "raman_active": false, "kinetic_energy": "Mg 56%, Se 42%", "motion": "stretches Mg–Se"}, {"frequency_cm-1": 189, "symmetry": "B1u (∥ c)", "relative_intensity": 41, "raman_active": false, "kinetic_energy": "Mg 49%, Se 45%", "motion": "stretches Mg–Se"}, {"frequency_cm-1": 189, "symmetry": "Ag", "relative_intensity": null, "raman_active": true, "kinetic_energy": "Mg 64%, Se 30%", "motion": "stretches Mg–Se"}, {"frequency_cm-1": 190, "symmetry": "B1u (∥ c)", "relative_intensity": 30, "raman_active": false, "kinetic_energy": "Mg 54%, Se 40%", "motion": "stretches Mg–Se"}, {"frequency_cm-1": 193, "symmetry": "Au", "relative_intensity": null, "raman_active": false, "kinetic_energy": "Mg 66%, Se 29%", "motion": "stretches Mg–Se"}, {"frequency_cm-1": 195, "symmetry": "B3u (∥ a)", "relative_intensity": 2, "raman_active": false, "kinetic_energy": "Se 71%, Mg 26%"}, {"frequency_cm-1": 195, "symmetry": "B1u (∥ c)", "relative_intensity": 5, "raman_active": false, "kinetic_energy": "Se 61%, Mg 35%", "motion": "stretches Mg–Se"}, {"frequency_cm-1": 203, "symmetry": "B2g", "relative_intensity": null, "raman_active": true, "kinetic_energy": "Se 98%", "motion": "stretches Sn–Se"}, {"frequency_cm-1": 203, "symmetry": "B2u (∥ b)", "relative_intensity": 20, "raman_active": false, "kinetic_energy": "Mg 79%, Se 21%", "motion": "stretches Mg–Se"}, {"frequency_cm-1": 204, "symmetry": "Au", "relative_intensity": null, "raman_active": false, "kinetic_energy": "Mg 73%, Se 24%", "motion": "stretches Mg–Se"}, {"frequency_cm-1": 205, "symmetry": "Ag", "relative_intensity": null, "raman_active": true, "kinetic_energy": "Se 99%", "motion": "stretches Sn–Se"}, {"frequency_cm-1": 213, "symmetry": "B3u (∥ a)", "relative_intensity": 18, "raman_active": false, "kinetic_energy": "Se 53%, Mg 37%", "motion": "stretches Mg–Se"}, {"frequency_cm-1": 222, "symmetry": "B1u (∥ c)", "relative_intensity": 98, "raman_active": false, "kinetic_energy": "Mg 67%, Se 29%", "motion": "stretches Mg–Se"}, {"frequency_cm-1": 224, "symmetry": "B2g", "relative_intensity": null, "raman_active": true, "kinetic_energy": "Mg 71%, Se 26%", "motion": "stretches Mg–Se"}, {"frequency_cm-1": 231, "symmetry": "Ag", "relative_intensity": null, "raman_active": true, "kinetic_energy": "Se 54%, Sn 37%", "motion": "stretches Sn–Se"}, {"frequency_cm-1": 233, "symmetry": "B3g", "relative_intensity": null, "raman_active": true, "kinetic_energy": "Se 59%, Sn 40%", "motion": "stretches Sn–Se"}, {"frequency_cm-1": 233, "symmetry": "B3u (∥ a)", "relative_intensity": 100, "raman_active": false, "kinetic_energy": "Mg 76%, Se 22%", "motion": "stretches Mg–Se"}, {"frequency_cm-1": 235, "symmetry": "B2g", "relative_intensity": null, "raman_active": true, "kinetic_energy": "Se 49%, Sn 37%", "motion": "stretches Sn–Se"}, {"frequency_cm-1": 236, "symmetry": "B2u (∥ b)", "relative_intensity": 68, "raman_active": false, "kinetic_energy": "Se 53%, Sn 36%", "motion": "stretches Sn–Se"}, {"frequency_cm-1": 240, "symmetry": "Ag", "relative_intensity": null, "raman_active": true, "kinetic_energy": "Mg 75%, Se 20%", "motion": "stretches Mg–Se"}, {"frequency_cm-1": 243, "symmetry": "B1g", "relative_intensity": null, "raman_active": true, "kinetic_energy": "Se 49%, Sn 40%", "motion": "stretches Sn–Se"}, {"frequency_cm-1": 246, "symmetry": "B1u (∥ c)", "relative_intensity": 30, "raman_active": false, "kinetic_energy": "Mg 67%, Se 24%", "motion": "stretches Mg–Se"}, {"frequency_cm-1": 253, "symmetry": "Au", "relative_intensity": null, "raman_active": false, "kinetic_energy": "Mg 42%, Se 34%, Sn 24%", "motion": "stretches Mg–Se and Sn–Se"}, {"frequency_cm-1": 259, "symmetry": "B3u (∥ a)", "relative_intensity": 23, "raman_active": false, "kinetic_energy": "Se 50%, Mg 38%", "motion": "stretches Mg–Se"}, {"frequency_cm-1": 264, "symmetry": "B2g", "relative_intensity": null, "raman_active": true, "kinetic_energy": "Se 49%, Sn 40%", "motion": "stretches Sn–Se"}, {"frequency_cm-1": 265, "symmetry": "Ag", "relative_intensity": null, "raman_active": true, "kinetic_energy": "Se 59%, Sn 39%", "motion": "stretches Sn–Se"}, {"frequency_cm-1": 267, "symmetry": "B3u (∥ a)", "relative_intensity": 4, "raman_active": false, "kinetic_energy": "Mg 47%, Se 30%, Sn 24%", "motion": "stretches Mg–Se and Sn–Se"}, {"frequency_cm-1": 268, "symmetry": "B2u (∥ b)", "relative_intensity": 50, "raman_active": false, "kinetic_energy": "Mg 84%, Se 16%", "motion": "stretches Mg–Se"}, {"frequency_cm-1": 268, "symmetry": "B1u (∥ c)", "relative_intensity": 4, "raman_active": false, "kinetic_energy": "Se 51%, Sn 36%", "motion": "stretches Sn–Se"}, {"frequency_cm-1": 271, "symmetry": "Au", "relative_intensity": null, "raman_active": false, "kinetic_energy": "Mg 78%, Se 15%", "motion": "stretches Mg–Se"}, {"frequency_cm-1": 278, "symmetry": "B1u (∥ c)", "relative_intensity": 0, "raman_active": false, "kinetic_energy": "Mg 41%, Se 34%, Sn 25%", "motion": "stretches Mg–Se and Sn–Se"}, {"frequency_cm-1": 279, "symmetry": "B2g", "relative_intensity": null, "raman_active": true, "kinetic_energy": "Mg 78%, Se 18%", "motion": "stretches Mg–Se"}, {"frequency_cm-1": 283, "symmetry": "B3u (∥ a)", "relative_intensity": 0, "raman_active": false, "kinetic_energy": "Mg 59%, Sn 32%", "motion": "stretches Mg–Se and Sn–Se"}, {"frequency_cm-1": 292, "symmetry": "B3u (∥ a)", "relative_intensity": 12, "raman_active": false, "kinetic_energy": "Mg 89%", "motion": "stretches Mg–Se"}, {"frequency_cm-1": 309, "symmetry": "B1u (∥ c)", "relative_intensity": 23, "raman_active": false, "kinetic_energy": "Mg 90%", "motion": "stretches Mg–Se"}]}, "ground_state": {"method": "r²SCAN+rVV10", "program": "dft", "energy_above_hull_meV_per_atom": 11, "magnetic_order": "none"}, "notes_on_the_results": {"notes": ["The second strongest line, at 222 cm⁻¹, is 98% as strong as the strongest, so a small error could make them change places.", "The Born charges, as means over directions and each element's atoms, are 2.42 for Mg, 2.75 for Sn and −1.90 for Se. A line's dipole needn't follow from the mean Born charges, since their principal values run from 1.55 to 2.88 for Mg, from 2.34 to 3.37 for Sn and from −2.51 to −1.39 for Se.", "The remaining notes are on the crystal's structure and ground state.", "The ground state's band edges weren't searched for again with spin–orbit coupling, so its gap with that may be too wide."]}, "run_times": {"this_property": ["r²SCAN+rVV10 finite-difference Γ-point phonons with their ground state (28 atoms, 24 k-points): 4.7 min on 16 vCPUs (AMD EPYC).", "r²SCAN DFPT permittivity and Born charges with their ground state (28 atoms, 24 k-points, further k-points of its own for the field's response): 13 min on 4 vCPUs (Intel Xeon 6975P-C).", "Together these used 2.1 vCPU-hours."]}}